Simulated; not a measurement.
{"stack_from_the_bottom_up": "Ru(0001) | about 7.5 O atoms per nm² | Rh(111)", "subject": "The electrical resistance and the adhesion of a join that holds foreign atoms, such as an etch, a precursor or the air leaves, as at the floor of a via in a chip's wiring.", "series": ["Ru(0001) | about 7.5 O atoms per nm² | another conductor (what changes is that conductor, and with it the match of the lattices)", "Rh(111) | about 7.5 O atoms per nm² | another conductor (what changes is that conductor, and with it the match of the lattices)", "O between Ru(0001) and Rh(111) (what changes is its amount)", "About 7.5 foreign atoms per nm² between Ru(0001) and Rh(111) (what changes is their element)"], "method": {"structure": "Plane-wave PAW r²SCAN in our DFT code, at 0 K, with a smooth cutoff centred on 540 eV and no spin–orbit coupling. The slab has 93 atoms and 57 Å², with vacuum beyond it and a dipole correction. Its crystals share one plane lattice, at which each bulk was relaxed along the normal. Each lead's outer planes keep that bulk's spacing, and the upper ones move as one block. The rest was relaxed with 12 k-points in the plane and 0.2 eV of Gaussian smearing, without spin.", "search": "The learned potentials PET-MAD-XS and PET-MAD proposed forms, in 1,395 relaxations and short anneals. Those varied each crystal's translation and twin, the foreign atoms' places, and the number of each lead's atoms at its face (by whole formula units), which come from or go to its bulk. 2 of 4 independent searches ended within 0.01 J/m² of PET-MAD's lowest. r²SCAN relaxed 14 forms, and the lowest that kept both leads' crystals whole is given, whose start PET-MAD had put 0.03 J/m² over its own. The faces, their orientation and the repeat were chosen, and the foreign atoms were kept at the join and from forming a gas's molecules, so their loss wasn't tried.", "resistance": "Landauer transmission at zero bias between two semi-infinite perfect crystals, from plane-wave PAW DFT in our DFT code, in r²SCAN, PBEsol and LAK (the meta-GGA of Lebeda, Aschebrock and Kümmel), all on one structure. The junction's potential comes from a slab of 183 atoms, with about 15 Å or more of each crystal, k-points that span 38 Å or more, a Gaussian smearing of 0.1 eV and no search for lower electronic states. Each crystal's potential comes from a bulk run of its own. The plane waves fade out smoothly around 540 eV in r²SCAN, 510 eV in PBEsol and 570 eV in LAK. The conductance per area, G, is averaged over the electrons' energies at 300 K, with the atoms at rest, and is summed over 100 inequivalent k-points in r²SCAN, on a fixed mesh of 14×14. With G₁ and G₂ the perfect crystals' ballistic conductances, the specific resistance is 1/G − (1/G₁ + 1/G₂)/2, a formula that takes the arriving electrons' directions to be randomised. 1 fΩ m² is 10⁻¹⁵ Ω m².", "adhesion": "The work of separation is the least that was found for a cut at the join, with the foreign atoms free to take any place on either face, so a fast crack may need more. The leads' atoms only relax after each such move, though that can rebuild a face. None comes from or goes to the bulk on parting, so the faces keep any vacancies of the join. The potentials relaxed 1,049 partings, and r²SCAN their best 6. Those came from two independent searches, whose works differed by 0.03 J/m² (1.0%). They tried other places for the foreign atoms only in cuts that ran among them or within about a plane of the nearest, though then from any depth, and only relaxed the other cuts. Each half keeps the stack's plane lattice, and was shaken and relaxed by r²SCAN, with no other search for reconstructions. The energies are single points with 28 k-points and 0.15 eV of smearing, extrapolated to none, each with a search for lower electronic states, which tries other magnetic orders in r²SCAN only. PBEsol and RPBE use r²SCAN's structures, scaled evenly to their own mean volume of the two leads."}, "checks_and_errors": {"resistance": "This method missed its lab check. On sharp joins of 27 pairs of elemental metals, the main method differed from the resistances measured in cold, mostly sputtered multilayers by a factor of 1.8 on average, with 16 too high, and several off by over threefold. A magnet counted by a quarter of the sum of its two spins' resistances. Without the 4 pairs that mix most in those samples the mean factor was 1.6. Where two pairs' measurements differ by over 75%, it ordered them rightly 83% of the time. Through a layer of h-BN it was many orders of magnitude under the one measurement, whose transferred sheet may not have been in clean contact. We found no usable measurement for a conducting liner, a residue or a compound's join. As a second code, SIESTA with TBtrans repeated 88 of our smaller junctions in PBEsol, on the same structures and by the same formula. Of those, 53 had a liner or residue, and 81 were drawn at random. It gave no result on 2 more. It hadn't finished 2 more. Our DFT code's whole resistance differed from SIESTA's by a median 1.9%, and by at most 17%.", "adhesion": "Works of adhesion missed our lab check, on 12 similar pairs, nearly all with Cu. Clean cells at 0 K differed from the measurements, most of which were made hot, by 99% of their size on average (10 too high).", "our_tests_of_these_stacks": "In 12 stacks, longer leads with refined k-points moved the resistance by under 4%, but by 9% through graphene. In eight, denser k-points moved the work by under 1%. The structure is far less sure. Nearly tied forms have differed twofold in resistance. In ten such joins a repeat of 1.6 to 2 times the area, with nearly the same amount, changed the resistance by a median 11% and by up to 33%. It changed the work by a median 11% and by up to 43%, except that the weakest join's doubled. Those changes include any misses of the searches. In 12 drawn at random, a search of twice the effort from another seed ended over 0.01 J/m² lower twice and higher twice, by up to 0.09 J/m² (about 4% of a typical work). ", "limits": "A join with foreign atoms is in the lowest form that was found with the conductors' faces free to rearrange, and not as a process would leave it. Leads of one conductor are aligned or twinned, so their clean join has no ordinary grain boundary and little or no resistance, whereas two conductors' has its own. The repeat is too small for wide islands. Semilocal functionals can make an oxide or a halide conduct too well."}, "layers_in_r²SCAN": {"lower Ru": {"crystal": "hcp", "surface_cells": 9, "principal_strains_in_the_plane_percent": [-0.3, -0.3], "strain_along_the_normal_percent": 0.2}, "O": {"atoms": {"O": 4}, "atoms_per_nm2": 7.1, "range_of_their_heights_A": 1.98}, "upper Rh": {"crystal": "fcc", "surface_cells": 9, "principal_strains_in_the_plane_percent": [0.3, 0.3], "strain_along_the_normal_percent": -0.2, "least_angle_between_its_closest_rows_and_those_of_the_crystal_below_deg": 0}, "atoms_added_to_the_lower_and_the_upper_lead's_perfect_face": [-1, 0]}, "resistance": {"by_method": {"r²SCAN": {"specific_resistance_fOhm_m2": 0.622, "conductance_per_fOhm_m2": 0.8745, "perfect_crystal's_ballistic_conductance_per_fOhm_m2": {"lower Ru": 1.71, "upper Rh": 2.18}, "percent_of_channels_reflected": {"lower Ru": 49.0, "upper Rh": 59.8}, "percent_that_must_reflect_for_want_of_a_channel_at_the_same_wavevector_of_this_cell": {"lower Ru": 0.0, "upper Rh": 22.0}, "change_in_the_resistance_on_every_other_k_point_percent": -1.1}, "PBEsol": {"specific_resistance_fOhm_m2": 0.608, "conductance_per_fOhm_m2": 0.8839, "perfect_crystal's_ballistic_conductance_per_fOhm_m2": {"lower Ru": 1.7, "upper Rh": 2.17}, "percent_of_channels_reflected": {"lower Ru": 48.1, "upper Rh": 59.3}, "percent_that_must_reflect_for_want_of_a_channel_at_the_same_wavevector_of_this_cell": {"lower Ru": 0.0, "upper Rh": 22.0}, "change_in_the_resistance_on_every_other_k_point_percent": -0.1}, "LAK": {"specific_resistance_fOhm_m2": 0.642, "conductance_per_fOhm_m2": 0.8641, "perfect_crystal's_ballistic_conductance_per_fOhm_m2": {"lower Ru": 1.73, "upper Rh": 2.21}, "percent_of_channels_reflected": {"lower Ru": 49.9, "upper Rh": 60.9}, "percent_that_must_reflect_for_want_of_a_channel_at_the_same_wavevector_of_this_cell": {"lower Ru": 1.0, "upper Rh": 22.0}, "change_in_the_resistance_on_every_other_k_point_percent": -0.8}}, "range_across_methods_as_percent_of_their_mean": 5.4, "what_it_adds_to_a_via_of_10_by_10_nm_in_r²SCAN_ohm": 6.22}, "adhesion": {"the weakest cut": {"work_of_separation_J_m2": {"r²SCAN": 2.63, "PBEsol": 2.85, "RPBE": 1.81}, "O_atoms_on_each_half": {"lower": 4, "upper": 0}, "outer_layers_of_each_relaxed_half_ending_at_its_face": {"lower": "9 Ru / 8 Ru + 1 Rh / 4 O", "upper": "9 Rh / 8 Rh"}, "work_functions_of_the_parted_faces_in_r²SCAN_eV": {"lower half": 5.82, "upper half": 4.99}}}, "other_low_forms": [{"r²SCAN_energy_over_the_given_form_J_m2": 0.063, "r²SCAN_specific_resistance_fOhm_m2": 0.582}, {"r²SCAN_energy_over_the_given_form_J_m2": 0.127, "r²SCAN_specific_resistance_fOhm_m2": 0.633}], "with_copper_for_comparison": {"Cu(111) | about 7.5 O atoms per nm² | Cu(111)": {"specific_resistance_fOhm_m2": {"r²SCAN": 1.27, "PBEsol": 1.19, "LAK": 1.32}, "work_of_separation_J_m2": {"r²SCAN": 1.55, "PBEsol": 1.49, "RPBE": 0.67}}}, "bonds_and_charges_in_r²SCAN": {"O": {"its_atoms": {"O": {"atoms": 4, "mean_bader_charge_e": -0.84, "mean_hirshfeld_moment_muB": 0.0}}, "their_neighbours": {"O-O": {"shortest_A": 2.44}, "O-Ru": {"shortest_A": 1.91, "within_2.53_A": {"for_each_atom": 2.2, "mean_A": 1.92}}, "O-Rh": {"shortest_A": 1.9, "within_2.5_A": {"for_each_atom": 0.8, "mean_A": 1.9}}}, "the_leads'_atoms_within_its_range_of_heights": {"Ru": {"atoms": 8, "mean_bader_charge_e": 0.27, "mean_hirshfeld_moment_muB": 0.0}}, "the_leads'_atoms_that_it_touches_beyond_that_range": {"Ru": {"atoms": 3, "mean_bader_charge_e": 0.27, "mean_hirshfeld_moment_muB": 0.0}, "Rh": {"atoms": 3, "mean_bader_charge_e": 0.26, "mean_hirshfeld_moment_muB": -0.01}}}, "the leads' deeper relaxed planes": {"lower Ru": {"Ru": {"atoms": 15, "mean_bader_charge_e": 0.01, "mean_hirshfeld_moment_muB": 0.0}}, "upper Rh": {"Rh": {"atoms": 18, "mean_bader_charge_e": 0.0, "mean_hirshfeld_moment_muB": -0.07}}}, "net_bader_charge_e_per_nm2": {"O": -5.9}}, "notes": ["From the bottom up, the repeat's layers of atoms around the O are 9 Ru / 9 Ru / 1 O / 8 Ru / 3 O / 9 Rh / 9 Rh, with 2.2, 1.0, 1.2, 0.8, 1.7 and 2.2 Å between their mean heights. The plane there that the fewest bonds between the leads' atoms cross has 62% as many as in the lower crystal, counting a bond as fading from 2.77 to 3.09 Å.", "On parting, 1 Rh + 1 Ru of the leads moved by over 1 Å (up to 2.9), and the work includes whatever that rebuilding gains.", "r²SCAN found moments of up to 0.4 μB in the stack and 0.6 μB in the upper half, counting the slab's far faces. The other methods' single points lost them, so those moments may be an artefact of r²SCAN."], "structure": {"about": "The relaxed slab. Its first 18 atoms and its next 18 are perfect crystal, which the lower and the upper lead continue.", "cell_A": [[8.0879, 0.0, 0.0], [-4.0439, 7.0043, 0.0], [0.0, 0.0, 34.0]], "atoms_A": [["Ru", 0.0, 0.0, 8.635], ["Ru", -1.348, 2.335, 8.635], ["Ru", -2.696, 4.67, 8.635], ["Ru", 2.696, 0.0, 8.635], ["Ru", 1.348, 2.335, 8.635], ["Ru", 0.0, 4.67, 8.635], ["Ru", 5.392, 0.0, 8.635], ["Ru", 4.044, 2.335, 8.635], ["Ru", 2.696, 4.67, 8.635], ["Ru", -2.696, 6.226, 6.5], ["Ru", 0.0, 1.557, 6.5], ["Ru", -1.348, 3.891, 6.5], ["Ru", 0.0, 6.226, 6.5], ["Ru", 2.696, 1.557, 6.5], ["Ru", 1.348, 3.891, 6.5], ["Ru", 2.696, 6.226, 6.5], ["Ru", 5.392, 1.557, 6.5], ["Ru", 4.044, 3.891, 6.5], ["Rh", -2.694, 4.672, 24.138], ["Rh", 0.002, 4.672, 24.138], ["Rh", 2.698, 4.672, 24.138], ["Rh", 4.046, 2.338, 24.138], ["Rh", -1.346, 2.338, 24.138], ["Rh", 1.35, 2.338, 24.138], ["Rh", 2.698, 0.003, 24.138], ["Rh", 5.394, 0.003, 24.138], ["Rh", 0.002, 0.003, 24.138], ["Rh", 4.046, 3.894, 26.329], ["Rh", -1.346, 3.894, 26.329], ["Rh", 1.35, 3.894, 26.329], ["Rh", 2.698, 1.559, 26.329], ["Rh", 5.394, 1.559, 26.329], ["Rh", 0.002, 1.559, 26.329], ["Rh", -2.694, 6.229, 26.329], ["Rh", 0.002, 6.229, 26.329], ["Rh", 2.698, 6.229, 26.329], ["Ru", -2.697, 6.329, 15.049], ["Ru", 0.005, 1.561, 15.153], ["Ru", 1.27, 3.84, 15.05], ["Ru", 0.005, 6.231, 15.134], ["Ru", 2.611, 1.517, 15.05], ["Ru", 2.708, 6.329, 15.049], ["Ru", 5.487, 1.517, 15.05], ["Ru", -1.26, 3.84, 15.05], ["Ru", 0.005, 0.021, 12.936], ["Ru", -1.328, 2.329, 12.935], ["Ru", -2.624, 4.711, 12.877], ["Ru", 2.701, 0.004, 12.966], ["Ru", 1.337, 2.329, 12.934], ["Ru", 0.005, 4.673, 12.966], ["Ru", 5.396, 0.004, 12.966], ["Ru", 4.049, 2.26, 12.877], ["Ru", 2.633, 4.712, 12.877], ["Ru", -2.686, 6.236, 10.771], ["Ru", 0.002, 1.559, 10.764], ["Ru", -1.335, 3.896, 10.772], ["Ru", 0.003, 6.228, 10.722], ["Ru", 2.695, 1.548, 10.771], ["Ru", 1.34, 3.896, 10.772], ["Ru", 2.691, 6.236, 10.771], ["Ru", 5.397, 1.548, 10.771], ["Ru", 4.046, 3.893, 10.753], ["Rh", 5.392, 0.002, 17.401], ["Rh", -1.325, 2.329, 17.412], ["Rh", 0.005, 4.68, 17.403], ["Rh", -2.684, 4.678, 17.779], ["Rh", 2.694, 4.678, 17.779], ["Rh", 0.005, 0.025, 17.412], ["Rh", 4.049, 2.332, 17.778], ["Rh", 1.335, 2.328, 17.412], ["Rh", 2.706, 0.002, 17.401], ["Rh", 0.005, 6.229, 19.685], ["Rh", 2.702, 6.266, 19.773], ["Rh", -2.693, 6.266, 19.773], ["Rh", -1.314, 3.873, 19.774], ["Rh", 1.323, 3.873, 19.774], ["Rh", 4.048, 3.895, 19.859], ["Rh", 5.429, 1.543, 19.774], ["Rh", 0.005, 1.56, 19.74], ["Rh", 2.669, 1.543, 19.775], ["Rh", -1.338, 5.452, 21.954], ["Rh", 1.345, 5.452, 21.955], ["Rh", 4.047, 5.462, 21.985], ["Rh", 5.407, 3.106, 21.984], ["Rh", 0.003, 3.108, 21.98], ["Rh", 2.688, 3.106, 21.984], ["Rh", 4.048, 0.771, 21.954], ["Rh", 6.748, 0.781, 21.981], ["Rh", 1.346, 0.781, 21.981], ["O", 2.808, 4.611, 15.878], ["O", 4.049, 3.895, 13.9], ["O", 5.29, 4.611, 15.878], ["O", 4.049, 2.463, 15.878]]}, "run_times": ["r²SCAN relaxation of a bulk crystal, in our DFT code, 2 runs (1 to 2 atoms): 5 to 13 s each on 8 vCPUs (AMD EPYC).", "r²SCAN relaxation of the bulk crystals on their common plane lattice, in our DFT code (1 atoms): 24 s on 16 vCPUs (AMD EPYC).", "search for the stack's forms with the learned potentials PET-MAD-XS and PET-MAD, 4 runs (93 to 94 atoms): 977 to 2,921 s each on 16 vCPUs (AMD EPYC, Intel Xeon).", "r²SCAN relaxation of the stack, in our DFT code, 14 runs (92 to 94 atoms): 15 to 30 s each on one H200.", "r²SCAN single point of a strained bulk crystal, in our DFT code, 2 runs (1 to 2 atoms): 24 to 25 s each on 16 vCPUs (AMD EPYC).", "r²SCAN single point, in our DFT code, 6 runs (44 to 93 atoms): 27 to 93 s each on one H200.", "search for the weakest cut with the learned potentials PET-MAD-XS and PET-MAD, 2 runs (93 atoms): 183 to 334 s each on 16 vCPUs (AMD EPYC, Intel Xeon).", "r²SCAN relaxation of one of the parted halves, in our DFT code, 13 runs (44 to 49 atoms): 9 to 17 s each on one H200.", "PBEsol relaxation of a bulk crystal, in our DFT code, 2 runs (1 to 2 atoms): 4 to 8 s each on 16 vCPUs (AMD EPYC).", "PBEsol single point, in our DFT code, 3 runs (44 to 93 atoms): 18 to 24 s each on one H200.", "RPBE relaxation of a bulk crystal, in our DFT code, 2 runs (1 to 2 atoms): 6 s each on 16 vCPUs (AMD EPYC).", "RPBE single point, in our DFT code, 3 runs (44 to 93 atoms): 17 to 32 s each on one H200.", "r²SCAN transmission in our DFT code, 3 runs (183 atoms): 105 to 108 s each on one H200.", "PBEsol transmission in our DFT code (183 atoms): 101 s on one H200.", "LAK transmission in our DFT code (183 atoms): 118 s on one H200."]}